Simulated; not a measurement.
{"formula": "YAl3O6", "space_group": "C2/c", "property": "vacancy", "of": {"defect": "Al vacancy", "site": ["Al", "8f", 0.2141, 0.1011, 0.7844], "charge": 0}, "method": {"name": "r²SCAN supercell, relaxed in a fixed cell", "program": "dft", "known_error": "In 25 pure metals the vacancy's energy was 0.3 eV from the measured one on average and up to 1.1 eV off, and five vacancies other than O's in compounds with a gap were 0.2 to 1.1 eV too low; no alloy or metallic compound was checked, and of magnetic compounds only two oxides, whose O vacancies were 0.3 and 0.9 eV too high."}, "notes": ["It is in a supercell of 120 atoms that repeats every 10.0 Å.", "In the compound the chemical potential of Al is at most its element's, and wherever it is lower, the vacancy costs less by as much.", "Only the neutral defect was calculated, though in a crystal with a gap a charged one may cost less.", "An element's sites are numbered in the order in which the structure lists them.", "The remaining notes are on the crystal's structure and ground state.", "The gap in r²SCAN is typically 20 to 30% too narrow, by our tests."], "caution": "Some of these results are doubtful; see the notes after them.", "values": {"formation_energy_with_its_atom_put_in_its_element_eV": 11.97, "the_same_with_no_atom_moved_eV": 13.18, "element_as": "fcc Al (space group Fm-3m)", "change_of_net_moment_muB": 1.0}, "structure": {"cell": {"a": 9.83, "b": 8.524, "c": 5.253, "beta": 104.29}, "sites": [["Y", "4e", 0, 0.1819, 0.25], ["Al", "4e", 0, 0.5869, 0.25], ["Al", "8f", 0.2141, 0.1011, 0.7844], ["O", "8f", 0.1015, 0.4113, 0.1199], ["O", "8f", 0.1255, 0.2711, 0.6566], ["O", "8f", 0.1399, -0.0329, 0.5326]], "relaxed_in": "r²SCAN", "starting_structure": "a calculated one from the Alexandria database"}, "ground_state": {"method": "r²SCAN", "program": "dft", "energy_above_hull_meV_per_atom": 42, "magnetic_order": "none"}, "notes_on_the_results": {"notes": ["Of the sites that DFT relaxed, the cheapest is Al2.", "Relaxing moves the nearest atoms: 4 O by between 0.66 Å inwards and 0.14 Å outwards. That counts only the distance from the site, and the whole move is up to 1.85 Å. The distances that shorten by 0.4 Å or more, to under 3.6 Å, are 1 O–Y from 3.61 to 2.47 Å, 1 O–O from 3.07 to 1.33 Å, 1 Al–O from 3.16 to 2.63 Å, 1 Al–O from 4.48 to 2.85 Å, 1 Al–O from 4.71 to 3.25 Å, 1 O–O from 2.99 to 2.58 Å and 4 more, which may include new bonds.", "The crystal's gap in r²SCAN is 5.25 eV, and the vacancy leaves 2.0 electrons in it, about 0.6 eV above the valence band, and 1.0 empty states in it, about 1.9 eV above the valence band. Further filled levels lie up to about 0.3 eV above the valence band.", "Many real oxides, nitrides and halides trap a hole on one or two anions beside a cation's vacancy, and a functional without exact exchange tends to spread it. So such a vacancy's empty levels may lie much deeper in the gap, and nothing here shows that it is a shallow acceptor.", "A learned potential (PET-OMat) gave DFT its first guesses. It also pushed the atoms around this vacancy to look for other minima, and the lowest that it reached in that way led DFT to a higher form. 15 further starting structures for DFT had a new bond between two of the vacancy's anions, or one anion moved into the empty site. One of the second kind gave the lowest form. Also relaxed: Al2 from a starting structure with bonded anions, 0.10 eV higher (its largest move is O's 1.05 Å, its shortest new contact is O–O at 1.32 Å and its highest filled level lies about 0.6 eV above the valence band); Al2 from a pushed guess, 0.32 eV higher (its largest move is O's 1.34 Å, its shortest new contact is O–O at 1.41 Å and its highest filled level lies about 0.5 eV above the valence band); Al2 from its first guess, 0.66 eV higher (its largest move is O's 0.18 Å); Al1 from a pushed guess, 0.72 eV higher; Al1 from a starting structure with an anion in the empty site, 0.80 eV higher; Al2 from a starting structure with bonded anions, 0.86 eV higher; Al1 from its first guess, 1.17 eV higher; Al1 from a starting structure with bonded anions, 1.29 eV higher; Al2 from a starting structure with bonded anions, 1.29 eV higher; Al1 from a starting structure with bonded anions, 2.00 eV higher; Al1 from a starting structure with an anion in the empty site, 2.79 eV higher; Al1 from a starting structure with bonded anions, 3.44 eV higher.", "The remaining notes are on the crystal's structure and ground state.", "The crystal's relaxation moved far from the starting structure."]}, "run_times": {"this_property": ["The learned potential PET-OMat, relaxations of a supercell with a vacancy (119 atoms, 2 defect positions): 2.4 min on 16 vCPUs (AMD EPYC).", "r²SCAN relaxation in a fixed cell, 41 runs (8 k-points): from 39 s (120 atoms, 5 steps) to 3.6 min (119 atoms, spin-polarised, 13 steps) on 16 vCPUs (AMD EPYC), summing to 71 min.", "r²SCAN single point, 44 runs (119 atoms, spin-polarised): from 44 s to 1.7 min (both of those: 8 k-points) on 16 vCPUs (AMD EPYC), summing to 44 min.", "r²SCAN single point, 2 runs (20 atoms): 12 s (48 k-points) and 25 s (72 k-points) on 4 vCPUs (AMD EPYC).", "Together these used 31 vCPU-hours.", "Its runs, timed or not, include those on the perfect crystal, but not any shared ones behind its element's energy."]}}